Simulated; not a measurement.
{"property": "hyperfine couplings of a paramagnetic defect, as ESR and ENDOR would see them", "host": "rock-salt MgO", "formula": "MgO", "defect": "Al on a site of Mg next to a vacancy of Mg", "symbol": "Al_Mg–v_Mg", "charge": 0, "spin_S": "1/2", "method": "Every coupling is calculated by DFT, and not measured, in the plane-wave PAW program VASP 6.6.1 (a patched build), with the tensors as in Szász, Hornos, Marsman and Gali (Phys. Rev. B 88, 075202). Each is under its method's name: the screened hybrid HSE06; DD-PBE0, an unscreened hybrid with a share of 1/ε∞ = 0.333 of exact exchange (with ε∞ from r²SCAN in our DFT code); the meta-GGA r²SCAN; or the GGA PBEsol. With less exact exchange a trapped carrier tends to spread further. The cell has 160 sites, on r²SCAN's lattice from our DFT code, with the Γ point alone, a cutoff of 405 eV and the PAW files Al_GW, Mg_pv and O. The starting structure and the spin came from an earlier search over sites, shapes and spins, in r²SCAN and HSE06 in our DFT code. HSE06 relaxed it at that spin, aiming at forces under 0.05 eV/Å. Each method was then made self-consistent at that one structure and spin, from HSE06's orbitals. The contact term includes VASP's perturbative term for the core's polarisation at O, which VASP finds with a GGA's potential in every method. It leaves out the frozen core's polarisation at Al and Mg. The calculation is scalar-relativistic, with no spin–orbit coupling, and so has no g shift and no orbital term. It has no vibrations either. Nuclear spins, moments and abundances are from EasySpin's table, after Stone (IAEA INDC(NDS)-0658 and 0650).", "lab_check": "For nuclei other than transition-metal guests' own, the method passed its check against 73 measured couplings of 45 centres: HSE06's median error in a coupling's size was 7%, with 65 within 30%. DD-PBE0's was 7%, r²SCAN's 10% and PBEsol's 19%. HSE06's median error in 16 measured quadrupole couplings' sizes was 8%, and 58 of 71 centres had the point group of their source's model. Signs weren't checked, and many of the measured values were read from abstracts or from others' tables. Another 8 measured centres have no finished calculation. This centre was among the measured ones. Its source's model has the point group C4v, so this structure isn't quite the measured one.", "known_error": "In tests in HSE06 on a few centres, the largest coupling of the atom with the most spin changed by up to 7% in a cell twice as large (5 centres, in SiC, AlN, Si₃N₄ and HfO₂), by up to 3% with a higher cutoff and finer grids (9 centres), and by under 1% when relaxed further (10). In the first two of those tests, weaker couplings changed by up to 11% and 6%. All of those were at the Γ point. For five more centres in smaller cells of InGaZnO₄, In₂O₃ and ZnO, three of them at a mean-value point, the higher cutoff and finer grids changed none by over 4%. In narrower gaps the spin reaches further, and the errors are larger: for Se⁺ in Si, in PBEsol, 512 sites on a mesh changed the nearest Si's coupling by about 20%, and a weaker one by over a factor of two. Each PAW file was tested on a few small radicals or free ions, against all-electron X2C in PySCF in the same functional, with the coupling's operator by our own code. Each isotope below has VASP's error in a for the worst test with s-like spin, and for the worst with pure p or d spin, whose a comes from polarisation alone, where there was such a test. Those errors are percentages of the all-electron HSE06 value, and a positive one lies on the side away from zero. With p or d spin, much of r²SCAN's and PBEsol's difference from HSE06 in a is this error in the core's treatment, so b and the atoms' spins compare the functionals more fairly. The field gradients weren't tested in that way. Quadrupole couplings of B, Zn, Ga, Ge and In may be somewhat off. Searching 61 defects again, with three times the random moves, found a lower state at 7 of their 183 stable charges (4%).", "definitions": "Couplings are for H = S·A·I, with the state's whole spin S, and include the sign of the isotope's magnetic moment. The isotropic part a is the contact term. The axial part b is half of the dipolar principal value of largest size, so an axial tensor has a + 2b along its axis and a − b across it. At g = 2, 28.0 MHz splits a line by 1 mT. Vzz is the electric field gradient's principal value of largest size, and η is |Vxx − Vyy|/|Vzz|. In the methods other than HSE06, b and Vzz are from the principal values whose axes lie nearest to HSE06's. An atom's spin is the net spin, in electrons, of all the space that is nearer to it than to any other atom, so a vacancy's is shared among its neighbours. The parts by angular momentum are those within its PAW sphere, which misses much of a diffuse orbital and can take in some of a neighbour's. Places are in Å from the defect's middle. They and the axes are in the Cartesian frame of the primitive cell below. A small v is a vacancy.", "notes": ["DD-PBE0 gathers the spin more tightly, and has a force of 0.2 eV/Å at this structure. In a host that screens so weakly HSE06 can still spread a hole too far.", "The quadrupole coupling of Al may be somewhat too small, through its PAW file."], "structure_in_HSE06": {"in_words": "One Al lies on a 6-fold site of Mg, with 6 O at 1.91 to 2.06 Å. A 6-fold site of Mg is empty, 2.90 Å from the Al.", "atoms_as_element_x_y_z_spin": ["Al 0.00 1.03 1.02 0.00", "O 0.01 1.19 -0.87 0.02", "O 0.02 -0.87 1.19 0.02", "O -1.97 1.08 1.08 0.00", "O 1.98 1.08 1.07 0.00", "O 0.00 1.10 3.08 0.00", "O 0.00 3.08 1.09 0.00", "O 2.11 -1.02 -1.02 0.78", "O 0.02 -1.02 -3.25 0.03", "O 0.02 -3.25 -1.02 0.03", "O -2.24 -1.02 -1.02 0.00", "Mg -2.04 -1.03 -3.06 0.00", "Mg -2.04 -3.06 -1.03 0.00", "Mg -2.05 -1.03 1.00 0.00", "Mg 0.00 -3.07 -3.07 0.00", "Mg -2.05 1.01 -1.03 0.00", "Mg 0.00 1.01 -3.07 0.00", "Mg 0.00 -3.08 1.01 0.00", "Mg 2.05 1.12 -1.03 -0.01", "Mg 2.05 -1.03 1.12 -0.01"]}, "spin_on_all_atoms_by_element": {"HSE06": {"Al": 0.0, "Mg": -0.02, "O": 1.02}, "DD-PBE0": {"Al": 0.0, "Mg": -0.01, "O": 1.01}, "r²SCAN": {"Al": 0.0, "Mg": -0.02, "O": 1.02}, "PBEsol": {"Al": 0.0, "Mg": -0.01, "O": 1.01}}, "isotopes": {"²⁷Al": {"I": "5/2", "γ/2π_MHz/T": 11.103, "Q_barn": 0.1466, "natural_abundance_percent": 100.0, "tests_on_radicals": {"with s-like spin": {"all_electron_a_in_HSE06_MHz": 640, "VASP's_error_percent": {"HSE06": -1, "r²SCAN": -5, "PBEsol": 0}}, "with pure p spin": {"all_electron_a_in_HSE06_MHz": -118, "VASP's_error_percent": {"HSE06": 4, "r²SCAN": 11, "PBEsol": -4}}, "VASP's_error_in_b_in_HSE06_percent": 0}}, "¹⁷O": {"I": "5/2", "γ/2π_MHz/T": -5.774, "Q_barn": -0.0256, "natural_abundance_percent": 0.038, "tests_on_radicals": {"with s-like spin": {"all_electron_a_in_HSE06_MHz": -275, "VASP's_error_percent": {"HSE06": 3, "r²SCAN": 15, "PBEsol": 6}}, "with pure p spin": {"all_electron_a_in_HSE06_MHz": -58.8, "VASP's_error_percent": {"HSE06": 5, "r²SCAN": 69, "PBEsol": 19}}, "VASP's_error_in_b_in_HSE06_percent": 2}}, "²⁵Mg": {"I": "5/2", "γ/2π_MHz/T": -2.608, "Q_barn": 0.199, "natural_abundance_percent": 10.0, "tests_on_radicals": {"with s-like spin": {"all_electron_a_in_HSE06_MHz": -177, "VASP's_error_percent": {"HSE06": 0, "r²SCAN": -6, "PBEsol": 0}}, "VASP's_error_in_b_in_HSE06_percent": 1}}}, "about_the_shells": "No symmetry was imposed on the runs. The approximate point group has those of the crystal's operations that keep the nearby atoms within 0.07 Å (0.2 Å in a flexible network, if its bonds match), and the main spins and their couplings within 15%, in HSE06 or on a mesh if one was run. Spins and tensors are averaged over it, since the supercell and its k-point often have less symmetry than the defect. Where they split like nuclei by more than that, the group found is too low. A shell is the nuclei of one element that lie about as far from the defect's middle and whose principal values match within about 5% of the largest, by symmetry or by chance. Its values are their mean, and its place, neighbours and axis are those of one of them. Only the defect's own atoms, those with the most spin and the most strongly coupled are given, and none that lies nearly as close to the defect's image in the next cell. The values are for one frozen structure, whose spin can be gathered on fewer atoms than ESR finds. A real centre that hops or tunnels between like distortions shows their average, and one on another of the host's sites may differ.", "approximate_point_group": "Cs", "shells": [{"nucleus": "²⁷Al", "count": 1, "role": "the defect's own", "place_Å": "0.00 1.03 1.02", "from_the_nearest_atom_with_the_most_spin_Å": 3.58, "neighbours": "6 O at 1.91 to 2.06 Å", "spin_on_each_atom": {"HSE06": 0.0, "DD-PBE0": 0.0, "r²SCAN": -0.001, "PBEsol": 0.0}, "isotropic_a_MHz": {"HSE06": -0.96, "DD-PBE0": -0.7, "r²SCAN": -1.6, "PBEsol": -1.61}, "axial_b_MHz": {"HSE06": 0.37, "DD-PBE0": 0.4, "r²SCAN": 0.3, "PBEsol": 0.23}, "principal_values_in_HSE06_MHz": [-1.34, -1.32, -0.23], "axis_of_b_in_HSE06": "-0.53 0.60 0.60", "quadrupole_coupling_eQVzz/h_MHz": {"HSE06": -2.1, "DD-PBE0": -2.13, "r²SCAN": -1.99, "PBEsol": -2.03}, "η_in_HSE06": 0.36}, {"nucleus": "¹⁷O", "count": 1, "role": "the one with the most spin in HSE06", "place_Å": "2.11 -1.02 -1.02", "neighbours": "5 Mg at 2.14 to 2.22 Å", "spin_on_each_atom": {"HSE06": 0.783, "DD-PBE0": 0.849, "r²SCAN": 0.607, "PBEsol": 0.47}, "spin_in_its_sphere_in_HSE06": {"s": 0.012, "p": 0.625}, "isotropic_a_MHz": {"HSE06": -47.3, "DD-PBE0": -53.4, "r²SCAN": -77.0, "PBEsol": -22.5}, "core's_part_of_a_in_HSE06_MHz": 97.6, "axial_b_MHz": {"HSE06": -116, "DD-PBE0": -125, "r²SCAN": -91.1, "PBEsol": -68.7}, "principal_values_in_HSE06_MHz": [-280, 68.9, 68.9], "axis_of_b_in_HSE06": "1.00 0.03 0.03", "quadrupole_coupling_eQVzz/h_MHz": {"HSE06": -14.6, "DD-PBE0": -15.9, "r²SCAN": -11.0, "PBEsol": -7.98}, "η_in_HSE06": 0.0}, {"nucleus": "¹⁷O", "count": 2, "place_Å": "0.02 -1.02 -3.25", "from_the_nearest_atom_with_the_most_spin_Å": 3.05, "neighbours": "5 Mg at 2.00 to 2.07 Å", "spin_on_each_atom": {"HSE06": 0.035, "DD-PBE0": 0.023, "r²SCAN": 0.064, "PBEsol": 0.071}, "spin_in_its_sphere_in_HSE06": {"s": 0.001, "p": 0.032}, "isotropic_a_MHz": {"HSE06": -3.8, "DD-PBE0": -3.62, "r²SCAN": -7.52, "PBEsol": -2.87}, "core's_part_of_a_in_HSE06_MHz": 4.99, "axial_b_MHz": {"HSE06": -6.12, "DD-PBE0": -4.25, "r²SCAN": -10.3, "PBEsol": -10.8}, "principal_values_in_HSE06_MHz": [-16.0, 2.33, 2.32], "axis_of_b_in_HSE06": "0.53 0.02 0.84", "quadrupole_coupling_eQVzz/h_MHz": {"HSE06": 1.07, "DD-PBE0": 1.13, "r²SCAN": 0.89, "PBEsol": 0.88}, "η_in_HSE06": 0.46}, {"nucleus": "¹⁷O", "count": 2, "place_Å": "4.17 -1.01 1.05", "from_the_nearest_atom_with_the_most_spin_Å": 2.92, "neighbours": "6 Mg at 2.08 to 2.16 Å", "spin_on_each_atom": {"HSE06": 0.029, "DD-PBE0": 0.023, "r²SCAN": 0.035, "PBEsol": 0.037}, "spin_in_its_sphere_in_HSE06": {"s": 0.001, "p": 0.025}, "isotropic_a_MHz": {"HSE06": -2.3, "DD-PBE0": -2.77, "r²SCAN": -3.95, "PBEsol": -1.22}, "core's_part_of_a_in_HSE06_MHz": 4.21, "axial_b_MHz": {"HSE06": -5.23, "DD-PBE0": -4.44, "r²SCAN": -6.03, "PBEsol": -6.05}, "principal_values_in_HSE06_MHz": [-12.8, 2.95, 2.92], "axis_of_b_in_HSE06": "0.71 0.02 0.70", "quadrupole_coupling_eQVzz/h_MHz": {"HSE06": -0.71, "DD-PBE0": -0.65, "r²SCAN": -0.71, "PBEsol": -0.67}, "η_in_HSE06": 0.46}, {"nucleus": "¹⁷O", "count": 2, "place_Å": "4.18 -3.10 -1.02", "from_the_nearest_atom_with_the_most_spin_Å": 2.94, "neighbours": "6 Mg at 2.08 to 2.14 Å", "spin_on_each_atom": {"HSE06": 0.025, "DD-PBE0": 0.02, "r²SCAN": 0.03, "PBEsol": 0.032}, "spin_in_its_sphere_in_HSE06": {"p": 0.022}, "isotropic_a_MHz": {"HSE06": -1.9, "DD-PBE0": -2.29, "r²SCAN": -3.2, "PBEsol": -0.92}, "core's_part_of_a_in_HSE06_MHz": 3.64, "axial_b_MHz": {"HSE06": -4.58, "DD-PBE0": -3.9, "r²SCAN": -5.18, "PBEsol": -5.24}, "principal_values_in_HSE06_MHz": [-11.1, 2.69, 2.67], "axis_of_b_in_HSE06": "0.72 -0.69 0.01", "quadrupole_coupling_eQVzz/h_MHz": {"HSE06": -0.61, "DD-PBE0": -0.57, "r²SCAN": -0.59, "PBEsol": -0.57}, "η_in_HSE06": 0.61}, {"nucleus": "²⁵Mg", "count": 1, "place_Å": "4.33 -1.03 -1.03", "from_the_nearest_atom_with_the_most_spin_Å": 2.22, "neighbours": "6 O at 2.00 to 2.22 Å", "spin_on_each_atom": {"HSE06": 0.008, "DD-PBE0": 0.011, "r²SCAN": 0.006, "PBEsol": 0.006}, "spin_in_its_sphere_in_HSE06": {"s": -0.002, "p": 0.001, "d": 0.003}, "isotropic_a_MHz": {"HSE06": 5.48, "DD-PBE0": 4.96, "r²SCAN": 4.24, "PBEsol": 2.61}, "axial_b_MHz": {"HSE06": -0.85, "DD-PBE0": -0.97, "r²SCAN": -0.63, "PBEsol": -0.5}, "principal_values_in_HSE06_MHz": [6.33, 6.33, 3.78], "axis_of_b_in_HSE06": "1.00 0.00 0.00", "quadrupole_coupling_eQVzz/h_MHz": {"HSE06": 5.66, "DD-PBE0": 6.51, "r²SCAN": 3.76, "PBEsol": 2.17}, "η_in_HSE06": 0.07}, {"nucleus": "²⁵Mg", "count": 2, "place_Å": "2.04 -3.17 -1.03", "from_the_nearest_atom_with_the_most_spin_Å": 2.15, "neighbours": "6 O at 2.03 to 2.15 Å", "spin_on_each_atom": {"HSE06": -0.005, "DD-PBE0": -0.005, "r²SCAN": -0.005, "PBEsol": -0.004}, "spin_in_its_sphere_in_HSE06": {"s": -0.001, "p": -0.001, "d": -0.001}, "isotropic_a_MHz": {"HSE06": 2.18, "DD-PBE0": 2.06, "r²SCAN": 2.07, "PBEsol": 1.9}, "axial_b_MHz": {"HSE06": -0.23, "DD-PBE0": -0.26, "r²SCAN": -0.14, "PBEsol": -0.11}, "principal_values_in_HSE06_MHz": [2.43, 2.39, 1.72], "axis_of_b_in_HSE06": "0.06 1.00 0.00", "quadrupole_coupling_eQVzz/h_MHz": {"HSE06": 3.89, "DD-PBE0": 4.38, "r²SCAN": 2.6, "PBEsol": 1.59}, "η_in_HSE06": 0.88}, {"nucleus": "²⁵Mg", "count": 2, "place_Å": "2.05 -1.03 1.12", "from_the_nearest_atom_with_the_most_spin_Å": 2.14, "neighbours": "6 O at 2.04 to 2.14 Å", "spin_on_each_atom": {"HSE06": -0.005, "DD-PBE0": -0.005, "r²SCAN": -0.005, "PBEsol": -0.003}, "spin_in_its_sphere_in_HSE06": {"s": -0.001, "p": -0.001, "d": -0.001}, "isotropic_a_MHz": {"HSE06": 2.03, "DD-PBE0": 1.99, "r²SCAN": 1.83, "PBEsol": 1.67}, "axial_b_MHz": {"HSE06": -0.23, "DD-PBE0": -0.25, "r²SCAN": -0.14, "PBEsol": -0.12}, "principal_values_in_HSE06_MHz": [2.28, 2.23, 1.57], "axis_of_b_in_HSE06": "-0.02 0.00 1.00", "quadrupole_coupling_eQVzz/h_MHz": {"HSE06": -3.45, "DD-PBE0": -3.7, "r²SCAN": -2.77, "PBEsol": -2.19}, "η_in_HSE06": 0.79}], "agreement_between_methods": {"about": "Each is against HSE06. The overlap is 1 − Σ|s − s′|/Σ(|s| + |s′|) over all atoms, and is 1 where their spins are the same. The counts and the mean are over the shells above that have a principal value of 5 MHz or more in HSE06, and the mean is of the changes' sizes, in the principal value whose axis lies nearest to that of HSE06's largest.", "DD-PBE0": {"overlap_of_the_atoms'_spins": 0.93, "shells_with_the_same_sign_of_a": "5 of 5", "same_strongest_shell": true, "mean_change_in_the_largest_principal_value_percent": 11}, "r²SCAN": {"overlap_of_the_atoms'_spins": 0.83, "shells_with_the_same_sign_of_a": "5 of 5", "same_strongest_shell": true, "mean_change_in_the_largest_principal_value_percent": 31}, "PBEsol": {"overlap_of_the_atoms'_spins": 0.7, "shells_with_the_same_sign_of_a": "5 of 5", "same_strongest_shell": true, "mean_change_in_the_largest_principal_value_percent": 31}}, "host_crystal": {"space_group": "Fm-3m", "primitive_cell_Å": ["2.1019 -2.1019 0.0000", "-2.1019 0.0000 -2.1019", "2.1019 2.1019 0.0000"], "supercell_matrix": [[1, 4, 5], [-1, -2, 3], [3, -2, -1]], "nearest_image_Å": 12.6}, "run_times": ["a rough start in PBEsol or PBEsol+U, an HSE06 relaxation, and the couplings in HSE06 and then in the three other methods, in VASP (159 atoms): 3,888 s on 16 vCPUs (AMD EPYC)."]}